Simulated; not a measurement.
{"formula": "Sc4Pd3Zn2", "space_group": "C2/m", "property": "Bader charges", "method": {"name": "r²SCAN, with Bader's analysis of the density", "program": "our DFT code", "known_error": "In our tests on over 100 crystals, our DFT code's and VASP's mean charges of an element differed by 0.01 e in the median, and by about 0.3 e at most, in perchlorates, where our DFT code's match a calculation with all the electrons."}, "notes": ["Sites are numbered by element in the order of the structure's list, and are given only where an element's atoms differ by 0.05 e or more.", "A Bader charge is not an oxidation state: in a salt it's usually smaller, and in an alloy it also counts how the atoms share the space.", "Our own script averages the atoms' charges, and gives any maximum of the density on a bond between two like atoms of a non-metal or metalloid to those atoms.", "Electrons between the atoms, as in an electride, count as an atom's unless the density has a maximum there."], "structure": {"cell": {"a": 8.857, "b": 4.47, "c": 8.204, "beta": 98.49}, "sites": [["Sc", "4i", 0.0504, 0, 0.3353], ["Sc", "4i", 0.3505, 0, 0.1048], ["Pd", "2a", 0, 0, 0], ["Pd", "4i", 0.3484, 0, 0.4348], ["Zn", "4i", 0.272, 0, 0.7355]], "relaxed_in": "r²SCAN", "starting_structure": "a calculated one from the Alexandria database"}, "values": {"mean_charges_e": {"Sc": 1.52, "Pd": -1.59, "Zn": -0.65}, "charges_of_unlike_sites_e": {"Pd1": -2.15, "Pd2": -1.31}, "mean_basin_volumes_Å3": {"Sc": 11.6, "Pd": 25.1, "Zn": 19.5}}, "ground_state": {"method": "r²SCAN", "program": "our DFT code", "energy_above_hull_meV_per_atom": 93, "magnetic_order": "none"}, "run_times": {"this_property": ["Our DFT code, r²SCAN single point with Bader charges (9 atoms, 576 k-points): 15 s on 16 vCPUs (Intel Xeon)."]}}